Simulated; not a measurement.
{"series": "Core levels after a step on several surfaces: EtOH replaces a surface OH with OEt, releasing H₂O", "what_changes": "the surface", "about": "These values are gathered from the members' own records, and the series may have further members that aren't given here. A pair of members is compared in the methods that have both. The methods disagree on it if two put it in opposite orders, each by more than any stated margin, and it's otherwise too close to tell if one is within that margin. Signs are counted likewise. A percentage is null where the mean size is within the margin. Agreement between methods doesn't show that they're right.", "quantities": [{"quantity": "O 1s binding energy from the clean face's vacuum level, in eV", "methods_and_checks": ["Plane-wave PAW DFT in VASP 6.6.1, as the difference of total energies with and without a core hole, corrected on a surface for the hole's periodic images. Each functional takes the same structure, which r²SCAN+rVV10 in our DFT code relaxed, mostly from a learned potential's proposal. Each element's binding energies are tied to one measured line, so the functionals' agreement on their size shows little, and it's their changes between members that test them. The runs have a frozen core, and on our test molecules r²SCAN's 2p shifts of Al, Si, P and S were on average 6 to 7% larger than all-electron PySCF's, by up to 0.6 eV, and some metals' were off by as large a share or more. A small shift whose initial- and final-state parts nearly cancel can be off by a larger one. A member with unlike atoms of an element gives the sort that its note names. Unless the quantity names an element, that atom can be of another element from one member to the next, as the one that binds comes first. Outside metals each face has its own zero, its vacuum level, so a change of binding energy between faces includes that of their potentials, and spectra wouldn't show it as it stands. Members can differ in their site and coverage, and their own records have the known errors."], "members": [{"member": "hydroxylated anatase TiO₂(001), with 4.7 terminal OH per nm²", "note": "1s of O in C2H5O, bonded to C, and to Ti of the surface", "r²SCAN": 536.8, "HSE06": 536.82, "PBEsol": 536.9}, {"member": "hydroxylated bixbyite In₂O₃(111), with 3.4 bridging OH per nm²", "note": "1s of O in C2H5O, bonded to C, and to 2 In of the surface", "r²SCAN": 534.98, "HSE06": 534.94, "PBEsol": 535.09}, {"member": "hydroxylated rutile SnO₂(110), with 4.7 terminal OH and 4.7 bridging OH per nm²", "note": "1s of O in C2H5O, bonded to C, and to Sn of the surface; its sort is unchecked against measurements", "r²SCAN": 536.2, "HSE06": 536.2, "PBEsol": 536.24}, {"member": "hydroxylated wurtzite ZnO(0001), with 5.6 bridging OH per nm²", "note": "1s of O in C2H5O, bonded to C, and to 3 Zn of the surface; its own record has a doubt", "r²SCAN": 534.25, "HSE06": 534.21, "PBEsol": 534.4}, {"member": "hydroxylated β-Ga₂O₃(010), with 5.8 terminal OH and 5.8 bridging OH per nm²", "note": "1s of O in C2H5O, bonded to C, and to Ga of the surface; its sort is unchecked against measurements", "r²SCAN": 536.06, "HSE06": 536.05, "PBEsol": 536.15}], "agreement": {"margin": 0.1, "all methods": {"on_each_member's_sign": {"agree": 5, "disagree": 0}, "on_each_pair's_order": {"agree": 9, "disagree": 0, "too_close_to_tell": 1}}, "HSE06 against r²SCAN": {"on_each_member's_sign": {"agree": 5, "disagree": 0}, "on_each_pair's_order": {"agree": 10, "disagree": 0}, "mean_difference": -0.014, "mean_absolute_difference_as_percent_of_the_mean_size": 0.0, "mean_absolute_difference_in_changes_between_members_as_percent_of_their_mean_size": 2.5}, "PBEsol against r²SCAN": {"on_each_member's_sign": {"agree": 5, "disagree": 0}, "on_each_pair's_order": {"agree": 9, "disagree": 0, "too_close_to_tell": 1}, "mean_difference": 0.098, "mean_absolute_difference_as_percent_of_the_mean_size": 0.0, "mean_absolute_difference_in_changes_between_members_as_percent_of_their_mean_size": 3.8}}}, {"quantity": "C 1s binding energy from the clean face's vacuum level, in eV", "methods_and_checks": ["Plane-wave PAW DFT in VASP 6.6.1, as the difference of total energies with and without a core hole, corrected on a surface for the hole's periodic images. Each functional takes the same structure, which r²SCAN+rVV10 in our DFT code relaxed, mostly from a learned potential's proposal. Each element's binding energies are tied to one measured line, so the functionals' agreement on their size shows little, and it's their changes between members that test them. The runs have a frozen core, and on our test molecules r²SCAN's 2p shifts of Al, Si, P and S were on average 6 to 7% larger than all-electron PySCF's, by up to 0.6 eV, and some metals' were off by as large a share or more. A small shift whose initial- and final-state parts nearly cancel can be off by a larger one. A member with unlike atoms of an element gives the sort that its note names. Unless the quantity names an element, that atom can be of another element from one member to the next, as the one that binds comes first. Outside metals each face has its own zero, its vacuum level, so a change of binding energy between faces includes that of their potentials, and spectra wouldn't show it as it stands. Members can differ in their site and coverage, and their own records have the known errors."], "members": [{"member": "hydroxylated anatase TiO₂(001), with 4.7 terminal OH per nm²", "note": "1s of C in C2H5O, bonded to 2 H, O and C", "r²SCAN": 291.7, "HSE06": 291.77, "PBEsol": 291.66}, {"member": "hydroxylated bixbyite In₂O₃(111), with 3.4 bridging OH per nm²", "note": "1s of C in C2H5O, bonded to 2 H, O and C", "r²SCAN": 290.51, "HSE06": 290.55, "PBEsol": 290.45}, {"member": "hydroxylated rutile SnO₂(110), with 4.7 terminal OH and 4.7 bridging OH per nm²", "note": "1s of C in C2H5O, bonded to 2 H, O and C; its sort is unchecked against measurements", "r²SCAN": 291.0, "HSE06": 291.06, "PBEsol": 290.89}, {"member": "hydroxylated wurtzite ZnO(0001), with 5.6 bridging OH per nm²", "note": "1s of C in C2H5O, bonded to 2 H, O and C; its own record has a doubt", "r²SCAN": 289.9, "HSE06": 289.98, "PBEsol": 289.84}, {"member": "hydroxylated β-Ga₂O₃(010), with 5.8 terminal OH and 5.8 bridging OH per nm²", "note": "1s of C in C2H5O, bonded to 2 H, O and C; its sort is unchecked against measurements", "r²SCAN": 290.92, "HSE06": 290.99, "PBEsol": 290.86}], "agreement": {"margin": 0.1, "all methods": {"on_each_member's_sign": {"agree": 5, "disagree": 0}, "on_each_pair's_order": {"agree": 9, "disagree": 0, "too_close_to_tell": 1}}, "HSE06 against r²SCAN": {"on_each_member's_sign": {"agree": 5, "disagree": 0}, "on_each_pair's_order": {"agree": 9, "disagree": 0, "too_close_to_tell": 1}, "mean_difference": 0.064, "mean_absolute_difference_as_percent_of_the_mean_size": 0.0, "mean_absolute_difference_in_changes_between_members_as_percent_of_their_mean_size": 2.2}, "PBEsol against r²SCAN": {"on_each_member's_sign": {"agree": 5, "disagree": 0}, "on_each_pair's_order": {"agree": 9, "disagree": 0, "too_close_to_tell": 1}, "mean_difference": -0.066, "mean_absolute_difference_as_percent_of_the_mean_size": 0.0, "mean_absolute_difference_in_changes_between_members_as_percent_of_their_mean_size": 3.4}}}, {"quantity": "shift from the substrate's own line, of a surface atom that the species has changed, in eV", "methods_and_checks": ["Plane-wave PAW DFT in VASP 6.6.1, as the difference of total energies with and without a core hole, corrected on a surface for the hole's periodic images. Each functional takes the same structure, which r²SCAN+rVV10 in our DFT code relaxed, mostly from a learned potential's proposal. Each element's binding energies are tied to one measured line, so the functionals' agreement on their size shows little, and it's their changes between members that test them. The runs have a frozen core, and on our test molecules r²SCAN's 2p shifts of Al, Si, P and S were on average 6 to 7% larger than all-electron PySCF's, by up to 0.6 eV, and some metals' were off by as large a share or more. A small shift whose initial- and final-state parts nearly cancel can be off by a larger one. A member with unlike atoms of an element gives the sort that its note names. Unless the quantity names an element, that atom can be of another element from one member to the next, as the one that binds comes first. Outside metals each face has its own zero, its vacuum level, so a change of binding energy between faces includes that of their potentials, and spectra wouldn't show it as it stands. Members can differ in their site and coverage, and their own records have the known errors."], "members": [{"member": "hydroxylated anatase TiO₂(001), with 4.7 terminal OH per nm²", "note": "2p3/2 of surface Ti bonded to 4 O, and to O of the species", "r²SCAN": -0.32, "HSE06": -0.43, "PBEsol": -0.28}, {"member": "hydroxylated bixbyite In₂O₃(111), with 3.4 bridging OH per nm²", "note": "3d5/2 of surface In bonded to 5 O, and to O of the species", "r²SCAN": 0.19, "HSE06": 0.19, "PBEsol": 0.16}, {"member": "hydroxylated rutile SnO₂(110), with 4.7 terminal OH and 4.7 bridging OH per nm²", "note": "3d5/2 of surface Sn bonded to 5 O, and to O of the species; its sort is unchecked against measurements", "r²SCAN": 0.02, "HSE06": 0.0, "PBEsol": 0.02}, {"member": "hydroxylated wurtzite ZnO(0001), with 5.6 bridging OH per nm²", "note": "2p3/2 of surface Zn bonded to 3 O, and to O of the species; its own record has a doubt. Its polar slab has a field that, by a PBEsol test of one ending, lowers the top's lines against the substrate's own by roughly 0.2 eV, which can be most of a shift.", "r²SCAN": 0.27, "HSE06": 0.35, "PBEsol": 0.22}, {"member": "hydroxylated β-Ga₂O₃(010), with 5.8 terminal OH and 5.8 bridging OH per nm²", "note": "2p3/2 of surface Ga bonded to 4 O, and to O of the species; its sort is unchecked against measurements", "r²SCAN": 0.08, "HSE06": 0.08, "PBEsol": 0.09}], "agreement": {"margin": 0.1, "all methods": {"on_each_member's_sign": {"agree": 3, "disagree": 0, "too_close_to_tell": 2}, "on_each_pair's_order": {"agree": 7, "disagree": 0, "too_close_to_tell": 3}}, "HSE06 against r²SCAN": {"on_each_member's_sign": {"agree": 3, "disagree": 0, "too_close_to_tell": 2}, "on_each_pair's_order": {"agree": 8, "disagree": 0, "too_close_to_tell": 2}, "mean_difference": -0.01, "mean_absolute_difference_as_percent_of_the_mean_size": 23.9, "mean_absolute_difference_in_changes_between_members_as_percent_of_their_mean_size": 29.6}, "PBEsol against r²SCAN": {"on_each_member's_sign": {"agree": 3, "disagree": 0, "too_close_to_tell": 2}, "on_each_pair's_order": {"agree": 7, "disagree": 0, "too_close_to_tell": 3}, "mean_difference": -0.006, "mean_absolute_difference_as_percent_of_the_mean_size": 14.8, "mean_absolute_difference_in_changes_between_members_as_percent_of_their_mean_size": 16.3}}}]}